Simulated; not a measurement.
{"formula": "La2U2Se9", "space_group": "Pmma", "property": "magnetic ground state among collinear orders", "method": {"name": "r²SCAN+rVV10", "program": "dft", "known_error": "On compounds of Ce, Yb and the actinides in our tests, it told rightly whether a magnet has a net moment or is an antiferromagnet in 29 of 41, and gave moments to 30 of 43 that have no magnetic order. Its competing phases and elements may have used any of our builds. Put on one zero, their energies agreed within 0.13 meV per atom in nine of ten, but about one magnetic run in fifty ended in another state."}, "notes": ["The moments are spins alone, and a site's is that within a sphere whose radius is about 0.4 of its atom's shortest bond.", "A label such as Se1 counts that element's sites, in the structure's order.", "The values with spin–orbit coupling rest on a further run, with no atom moved and the spins started along c. All the others leave it out. A small change in an actinide's spin doesn't show that the coupling matters little.", "The polarisation is averaged over about 0.1 eV.", "A partly filled 5f shell has several states in r²SCAN, and a calculation can end in one that is up to 0.1 eV per atom above the lowest, with another gap and another ranking of the magnetic orders.", "The moments on uranium are the spins alone, without the orbital moment, which opposes the spin and is usually as large or larger. The real moments on uranium, and their order, may be quite different, or they may vanish.", "r²SCAN puts the filled 5f levels of uranium too high and the empty ones too low, which can close a gap, and then makes its magnetic order and spin polarisation unreliable.", "r²SCAN+rVV10 can give a metal moments that are too large, or that the real one lacks, and can choose the wrong order."], "caution": "Some of these results are doubtful; see the notes after them.", "values": {"magnetic_order": "ferromagnetic", "kind_of_order_is_decided_in_this_method": false, "net_moment_μB_per_formula_unit": 4.17, "magnetisation_T": 0.15, "site_moments_μB": {"U": 2.0, "Se1": -0.05, "Se3": -0.04}, "with_spin_orbit": {"sizes_of_spin_moments_μB": {"U": 1.78}, "net_spin_moment_μB_per_formula_unit": 3.55}, "without_it_on_the_same_k_points": {"sizes_of_spin_moments_μB": {"U": 1.92}, "net_spin_moment_μB_per_formula_unit": 3.75}, "list_of_orders": [{"order": "spins opposed in all of the U–U pairs at 5.26 Å, none at 5.28 Å, all at 5.53 Å and all at 5.57 Å", "energy_meV_per_magnetic_atom": -40}, {"order": "spins opposed in all of the U–U pairs at 5.26 Å, all at 5.28 Å, all at 5.53 Å and all at 5.57 Å", "energy_meV_per_magnetic_atom": -39}, {"order": "spins opposed in all of the U–U pairs at 5.26 Å, none at 5.28 Å, all at 5.53 Å and none at 5.57 Å", "energy_meV_per_magnetic_atom": -37}, {"order": "spins opposed in all of the U–U pairs at 5.26 Å, all at 5.28 Å, all at 5.53 Å and none at 5.57 Å", "energy_meV_per_magnetic_atom": -37}, {"order": "parallel spins", "energy_meV_per_magnetic_atom": 0}]}, "structure": {"cell": {"a": 10.856, "b": 5.549, "c": 10.648}, "sites": [["La", "2e", 0.25, 0, 0.0707], ["La", "2e", 0.25, 0, 0.523], ["U", "4j", 0.0072, 0.5, 0.7512], ["Se", "2f", 0.25, 0.5, 0.1842], ["Se", "4g", 0, 0.2527, 0], ["Se", "4i", 0.0544, 0, 0.3089], ["Se", "4j", 0.1236, 0.5, 0.5], ["Se", "4k", 0.25, 0.2512, 0.786]], "relaxed_in": "r²SCAN+rVV10", "starting_structure": "a measured one from the Crystallography Open Database"}, "ground_state": {"method": "r²SCAN+rVV10", "program": "dft", "energy_above_hull_meV_per_atom": 4}, "notes_on_the_results": {"notes": ["By their coarse meshes of k-points, the list's energies can be several meV off.", "The magnetic order is undecided, since the runs disagree on how the lowest states rank. One of them has a net moment of 2.0 μB per formula unit, and the values are for another. The pairs that Se bridges at over 140° are U–Se–U at 5.55 Å (143°) and 5.58 Å (152°).", "This is the lowest state found from 18 collinear starts. The list's distances and energies, per U, are from rougher runs with fewer k-points, on the structure relaxed from parallel spins. With the two compared states relaxed and with the full k-points, the best other state (spins opposed in all of the pairs at 5.26 Å, none at 5.28 Å, all at 5.53 Å and none at 5.57 Å) lies 4.3 meV per U higher. The list leaves out further states, from −9.1 up.", "The rougher runs and the final ones disagree by far more than their k-points explain, so they probably reached different fillings of the orbitals. So the differences from parallel spins in the list aren't couplings of the spins, and the order is in doubt.", "Spin–orbit coupling takes the ground state's density of states at the Fermi level from 0.20 to 0.26 per eV per atom."]}}